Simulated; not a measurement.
{"formula": "RbNdW2O8", "space_group": "C2/c", "property": "elastic stiffness", "method": {"name": "r²SCAN, from the stresses under strains of about 1% with the atoms relaxed, at 0 K", "program": "our DFT code", "known_error": "In our tests of r²SCAN on semiconductors and insulators without moments, the bulk modulus was typically 6% from the measured one (167 crystals), and the shear modulus 4%, mostly too high (57)."}, "notes": ["The constants are the independent ones, in Voigt's notation, with x along a and y in the plane of a and b.", "The first three moduli are a polycrystal's, as Hill's means of Reuss's and Voigt's bounds, and they give the sound speeds and the Debye temperature. The hydrostatic bulk modulus is a single crystal's, in the limit of zero pressure. The minimum conductivity is Cahill's estimate of what vibrations alone would carry in the same solid fully disordered, at high temperature, and isn't the crystal's.", "An elastically stable crystal can still have unstable vibrations.", "With 4f held in the core, any softening from those electrons' order or their response to a strain is left out. In our tests on 19 such crystals of trivalent lanthanides, eight of them elements, the bulk modulus was typically 4% from the measured one.", "The values leave out spin–orbit coupling.", "The remaining notes are on the crystal's structure and ground state.", "Nd is calculated as trivalent, with its 4f electrons held in the core, so their moment and levels are left out. Its PAW file is pslibrary's, regenerated with an added f projector that was set by agreement with VASP.", "The gap in r²SCAN is usually too narrow, but the 4f levels that are left out, above all Pr's and Tb's, can really lie inside a wide gap, and make the real one narrower still.", "The ground state's values with spin–orbit coupling are our DFT code's without it, plus the changes that VASP finds in r²SCAN, since our DFT code can't add it with our PAW files that hold 4f electrons in the core."], "values": {"bulk_modulus_GPa": 95.7, "shear_modulus_GPa": 45.7, "young_modulus_GPa": 118, "poisson_ratio": 0.29, "elastically_stable": true, "elastic_constants_GPa": {"C11": 133, "C12": 66.0, "C13": 63.7, "C22": 167, "C23": 85.4, "C33": 153, "C44": 55.2, "C55": 48.4, "C66": 54.5, "C15": 2.3, "C25": 12.8, "C35": 24.3, "C46": -13.2}, "density_g_per_cm3": 7.14, "hydrostatic_bulk_modulus_GPa": 93.1, "bulk_modulus_bounds_GPa": [93.1, 98.2], "shear_modulus_bounds_GPa": [43.8, 47.5], "universal_anisotropy_index": 0.48, "bulk_over_shear_modulus": 2.1, "young_moduli_along_x_y_z_GPa": [97.5, 111, 94.1], "linear_compressibilities_along_x_y_z_per_TPa": [4.57, 2.52, 3.65], "longitudinal_sound_speed_km_per_s": 4.68, "transverse_sound_speed_km_per_s": 2.53, "mean_sound_speed_km_per_s": 2.82, "debye_temperature_K": 348, "minimum_lattice_thermal_conductivity_W_per_m_K": 0.93}, "structure": {"cell": {"a": 10.822, "b": 10.681, "c": 7.685, "beta": 130.58}, "sites": [["Rb", "4e", 0, 0.1974, 0.25], ["Nd", "4e", 0, 0.7729, 0.25], ["W", "8f", 0.1921, 0.4992, 0.7325], ["O", "8f", 0.0249, 0.3947, 0.9757], ["O", "8f", 0.132, 0.0751, 0.6926], ["O", "8f", 0.1869, 0.4302, 0.4366], ["O", "8f", 0.2326, 0.1563, 0.137]], "relaxed_in": "r²SCAN", "starting_structure": "a calculated one from the Materials Project"}, "ground_state": {"method": "r²SCAN", "program": "our DFT code", "energy_above_hull_meV_per_atom": 0, "magnetic_order_without_4f_moments": "none"}, "run_times": {"this_property": ["Our DFT code, r²SCAN relaxation in a fixed cell for the elastic constants, 9 runs (24 atoms, 60 k-points): from 15 s (2 steps) to 36 s (6 steps) on 16 vCPUs (AMD EPYC), summing to 4.1 min."]}}